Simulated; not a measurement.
{"material": "P6₃/mmc Os(0001) on P4/mmm MnIr(101)", "family": "joints between two conductors", "design": {"substrate": "MnIr", "film": "Os", "fit": 1}, "method": "One abrupt interface between two stoichiometric slabs in vacuum, at 0 K, with the film strained to the substrate. Indices are on the axes of each space group's standard setting. Each crystal was relaxed beforehand in r²SCAN+rVV10 in VASP. The learned potential PET-MAD ranked its faces and endings, and with D3 chose the arrangement, and but for magnetic metals and some other magnets set the film's thinning and inner displacements and each slab's far face, which DFT holds as they are. r²SCAN+rVV10 in our DFT code (PAW, 480 eV, dipole correction) relaxed up to 6 Å on each side of the interface, and the same atoms of each slab alone, for up to three pairs of endings. The values are those of the pair with the highest work of separation less the cost of its two cuts, which is the potential's less what the bare slabs gain in DFT.", "check_against_measurements": {"summary": "The works were compared with published values for 30 pairs. The 6 pairs of solid elements, whose values rest on estimated surface energies, were 0.27 J/m² off (root mean square), but the 24 of a metal on a carbide, nitride or boride, mostly measured as liquid drops and then raised by 28% (the median by which the solid metals' calculated surface energies exceed their liquids' measured surface tensions), were 1.3 J/m² too high on average, and their differences hardly beat predicting none (1.15 against 1.26 J/m²). The work functions of 41 faces, nearly all of elements, were 0.31 eV off, and 0.11 eV too low on average. Works between other compounds, and the distance, are unchecked. About a fifth of the library was added after this comparison: most of its magnets, ordered alloys and semimetals, every crystal of over 24 atoms, and those with Pr, Nd or a noble gas.", "properties": {"work of separation": {"bar": "missed, with an error in a change of 1.18 J/m², against a bar of 0.45 and 1.44 for predicting no change", "least_change_taken_as_resolved": "1.45 J/m²"}, "contact potential": {"bar": "missed, with an error in a change of 0.41 eV, against a bar of 0.30 and 0.82 for predicting no change", "least_change_taken_as_resolved": "0.45 eV"}}}, "warnings": ["r²SCAN often makes a magnetic metal's moments too large, as it may MnIr's.", "Nothing tests how far the two crystals would react in time, or whether this interface could be grown. Other faces, endings or oxygen contents can give very different values."], "substrate": {"formula": "MnIr", "space_group": "P4/mmm", "lattice_lengths_A": [2.728, 2.728, 3.598], "face": "(101)", "cells_in_the_ending": 1, "outer_planes_before_relaxing": "Mn₂Ir₂, Mn₂Ir₂ at 2.2 Å", "on_the_relaxed_bare_face": "each element's outermost atom lies at a depth of 0.0 Å for Mn and 0.1 Å for Ir", "bare_work_function_eV": 4.99}, "film": {"formula": "Os", "space_group": "P6_3/mmc", "lattice_lengths_A": [2.728, 2.728, 4.315], "face": "(0001)", "cells_in_the_ending": 1, "outer_planes_before_relaxing": "Os, Os at 2.2 Å", "note": "The lattice lengths are the unstrained crystal's, and the bare levels the strained film's.", "bare_work_function_eV": 5.52}, "fit": "4 cells of Os(0001) on 1 of MnIr(101), with [2-1-10] along [1-1-1], in 24.6 Å² and 48 atoms; the film is strained by +0.0% and −4.5% in the plane and +1.1% along its normal", "values": {"work_of_separation_J_per_m2": 5.9, "shortest_distance_across_A": 2.66, "contact_potential_eV": 0.53}, "standard_errors": {}, "definitions": {"work_of_separation_J_per_m2": "The energy to part the interface into two relaxed slabs, with the film still strained.", "shortest_distance_across_A": "The shortest distance between an atom of the substrate and one of the film.", "contact_potential_eV": "The film's work function less the substrate's, on the bare faces that join."}, "search": ["the learned potential PET-MAD, with D3's dispersion, relaxed 32 placings, and has a work of separation of 6.77 J/m² for this one", "MnIr ends, before relaxing and in one cell of its face, in Mn₂Ir₂, Mn₂Ir₂ at 2.2 Å", "Os ends, before relaxing and in one cell of its face, in Os, Os at 2.2 Å", "MnIr's (101) is (111) on the fcc-like axes that are often used for it", "the potential has no spin, and was given V in place of Mn", "in the search, magnetic MnIr kept its bulk's structure throughout"], "other_endings": [], "bonding": "shortest distance across 2.66 Å (Os–Mn, the film's atom first); contacts within 1.17 times their covalent radii and 0.7 Å of both atoms' shortest: Os–Mn 24.4 per nm² at 2.66–2.71 Å, Os–Ir 24.4 per nm² at 2.68 Å", "magnetism": ["bulk MnIr is antiferromagnetic, with 3.4 µB on Mn, which came lowest from 6 collinear starts in VASP's r²SCAN before it was relaxed, by 252 meV for each magnetic atom; longer and non-collinear orders weren't tried, and the real crystal's may differ", "in our DFT code's spheres, which differ from VASP's, its magnetic atoms nearest the interface have 3.3 µB on Mn, against 3.8 µB on Mn at the bare face; inside the slab they have 3.3 µB on Mn", "MnIr's cells are counted as magnetic ones, and its slab's moments needn't cancel", "with spins started as in the bulk, the joined cell has 0.0 µB, and its parts 0.0"], "moments_of_the_structures_atoms_bohr_magnetons": [3.8, 0.0, -3.8, 0.0, 3.44, -0.0, -3.44, 0.0, 3.34, -0.0, -3.34, 0.0, 3.39, -0.0, -3.39, 0.0, 3.4, -0.0, -3.4, 0.0, 3.29, 0.0, -3.29, 0.0, 0.0, -0.0, 0.0, -0.0, 0.0, -0.0, 0.04, -0.05, 0.06, -0.08, 0.12, -0.2, -0.04, 0.05, -0.06, 0.08, -0.12, 0.2, -0.0, 0.0, -0.0, 0.0, -0.0, 0.0], "structure": {"cell_A": [[5.276, 0.0, 0.0], [2.454, 4.67, 0.0], [0.0, 0.0, 38.4]], "symbols": "Mn Ir Mn Ir Mn Ir Mn Ir Mn Ir Mn Ir Mn Ir Mn Ir Mn Ir Mn Ir Mn Ir Mn Ir Os Os Os Os Os Os Os Os Os Os Os Os Os Os Os Os Os Os Os Os Os Os Os Os", "substrate_atoms": 24, "positions_from_the_learned_potential_A": [[4.54, 2.74, 7.25], [3.31, 0.41, 7.25], [0.68, 0.41, 7.25], [1.9, 2.74, 7.25], [2.09, 1.26, 9.43], [3.31, 3.6, 9.43], [5.95, 3.6, 9.43], [4.72, 1.26, 9.43], [7.36, 4.45, 11.6], [6.14, 2.11, 11.6], [3.5, 2.11, 11.6], [4.72, 4.45, 11.6], [4.91, 2.97, 13.78], [3.68, 0.63, 13.78], [1.04, 0.63, 13.78], [2.27, 2.97, 13.78], [2.45, 1.48, 15.95], [3.68, 3.82, 15.95], [6.32, 3.82, 15.95], [5.09, 1.48, 15.95], [0.0, 0.0, 18.12], [1.23, 2.34, 18.12], [3.86, 2.34, 18.12], [2.64, 0.0, 18.12], [2.65, 0.01, 31.15], [3.79, 3.89, 29.03], [2.63, 0.0, 26.83], [3.79, 3.89, 24.66], [2.64, 0.01, 22.49], [3.78, 3.88, 20.31], [0.01, 0.01, 31.15], [6.43, 3.89, 29.03], [5.27, 0.0, 26.83], [6.43, 3.89, 24.65], [5.27, 0.0, 22.46], [6.43, 3.89, 20.29], [3.88, 2.35, 31.15], [2.57, 1.56, 29.03], [3.86, 2.34, 26.83], [2.56, 1.55, 24.65], [3.86, 2.34, 22.46], [2.56, 1.55, 20.29], [1.24, 2.35, 31.15], [5.2, 1.56, 29.03], [6.5, 2.34, 26.83], [5.2, 1.55, 24.66], [6.5, 2.34, 22.49], [5.19, 1.55, 20.31]], "relaxed_positions_A": [[4.54, 2.74, 7.25], [3.31, 0.41, 7.25], [0.68, 0.41, 7.25], [1.9, 2.74, 7.25], [2.09, 1.26, 9.43], [3.31, 3.6, 9.43], [5.95, 3.6, 9.43], [4.72, 1.26, 9.43], [7.36, 4.45, 11.6], [6.14, 2.11, 11.6], [3.5, 2.11, 11.6], [4.72, 4.45, 11.6], [4.93, 2.98, 13.78], [3.7, 0.64, 13.76], [1.06, 0.64, 13.78], [2.29, 2.98, 13.76], [2.46, 1.49, 15.93], [3.69, 3.82, 15.96], [6.33, 3.82, 15.93], [5.1, 1.49, 15.96], [0.01, 0.01, 18.13], [1.23, 2.34, 18.13], [3.88, 2.34, 18.13], [2.64, 0.0, 18.13], [2.64, 0.0, 31.16], [3.79, 3.88, 29.05], [2.63, -0.01, 26.84], [3.79, 3.89, 24.66], [2.64, 0.0, 22.49], [3.8, 3.89, 20.34], [0.0, 0.0, 31.16], [6.42, 3.88, 29.05], [5.26, -0.01, 26.84], [6.44, 3.89, 24.64], [5.27, -0.0, 22.47], [6.44, 3.89, 20.31], [3.87, 2.34, 31.16], [2.56, 1.55, 29.05], [3.85, 2.33, 26.84], [2.57, 1.55, 24.64], [3.86, 2.33, 22.47], [2.58, 1.56, 20.31], [1.23, 2.34, 31.16], [5.2, 1.55, 29.05], [6.49, 2.33, 26.84], [5.21, 1.55, 24.66], [6.51, 2.34, 22.49], [5.21, 1.56, 20.34]], "largest_force_eV_per_A": 0.073}, "run_times": ["structure search with the learned potential PET-MAD and D3 (48 atoms): 93 s on 16 vCPUs (Intel Xeon).", "r²SCAN+rVV10 relaxation of a slab in our DFT code, 3 runs (24 to 48 atoms): 92 to 477 s each on 16 vCPUs (AMD EPYC, Intel Xeon).", "r²SCAN+rVV10 single point of a slab in our DFT code (48 atoms): 278 s on 60 vCPUs (Intel Xeon).", "r²SCAN+rVV10 single point of a slab in our DFT code, 2 runs (24 atoms): 65 to 118 s each on 16 vCPUs (Intel Xeon)."]}